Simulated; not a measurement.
{"formula": "Rb2Li3F5", "space_group": "Ibam", "property": "spin–orbit splittings at the band edges", "method": {"name": "r²SCAN with spin–orbit coupling", "program": "dft", "known_error": "In our tests on 11 semiconductors with no atom heavier than tellurium, r²SCAN's split-off energies were typically 5% under the measured ones (in Carrier and Wei, arXiv:cond-mat/0403409), while its gaps are usually too narrow, and its spin splittings have had only one test against measurement (Sakano et al., arXiv:1205.3005)."}, "notes": ["The bands, and so the gap, were made self-consistent with spin–orbit coupling, with no atom moved.", "The crystal has an inversion, which with time reversal keeps every level twofold, so no band's spins are split.", "The remaining notes are on the crystal's structure and ground state.", "The gap of a halide in r²SCAN is typically 25 to 35% too narrow, by our tests."], "values": {"r²SCAN_gap_without_the_coupling_eV": 6.33, "r²SCAN_gap_with_the_coupling_eV": 6.33, "valence_top_at": "Γ", "conduction_bottom_at": "Γ", "valence_spin_splitting_meV": 0, "valence_spin_splitting_coefficient_α_eV_Å": 0, "conduction_spin_splitting_meV": 0, "conduction_spin_splitting_coefficient_α_eV_Å": 0}, "structure": {"cell": {"a": 7.915, "b": 15.273, "c": 5.505}, "sites": [["Rb", "8j", 0.1726, 0.3229, 0], ["Li", "4a", 0, 0, 0.25], ["Li", "8j", 0.1537, 0.5399, 0], ["F", "4b", 0.5, 0, 0.25], ["F", "8j", 0.1557, 0.9709, 0], ["F", "8j", 0.1712, 0.6604, 0]], "relaxed_in": "r²SCAN", "starting_structure": "a calculated one from the Alexandria database"}, "ground_state": {"method": "r²SCAN", "program": "dft", "energy_above_hull_meV_per_atom": 64, "magnetic_order": "none"}, "notes_on_the_results": {"notes": ["Without the coupling, neither edge is a threefold level that lies clear of the other bands, so no split-off energy is given."]}, "run_times": {"this_property": ["r²SCAN+SOC single point with band energies (20 atoms, 32 k-points, with a search for the band edges over many further k-points): 24 s on 16 vCPUs (Intel Xeon)."]}}